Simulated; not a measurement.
{"formula": "Ca2CuAu2", "space_group": "Immm", "property": "optical response and colour of a metal", "method": {"name": "r²SCAN", "program": "dft", "known_error": "In our tests on 21 metals, its reflectance near 633 nm missed the measured one by 4 percentage points in the median, but by 19 to 28 in copper, TiN and AuAl₂, and in an earlier test by 38 in VN."}, "notes": ["The spectrum is that of independent particles, without local fields or spin–orbit coupling. The free electrons' damping isn't calculated, but taken as 0.1 eV. The transitions between bands are smeared by 0.1 eV, and their lifetimes, which would smooth peaks and dips, are left out.", "A reflectance is a flat surface's at normal incidence, and the colour is that of its mirror reflection in daylight. They and ε are means over polarisations. The film is free-standing and has that mean ε, and the sunlight is AM1.5G. The sphere is far smaller than the wavelength, and a value for a range is a mean over photon energy.", "r²SCAN puts the filled d bands of Cu and Au too high, so any transitions from them begin too low, in a true metal by some tenths of an eV.", "The lowest plasmon is taken as the first energy at which ε₁ rises through zero with an ε₂ under 2, or under 5 if that zero is sharp. The strongest peak of energy loss can lie far higher. Over 8 eV ε₁ often grazes zero, so the plasmon can be many eV wide, and another zero could have counted. Its energy hasn't been tested against measurement."], "values": {"unscreened_plasma_energy_of_free_electrons_eV": 5.2, "least_unscreened_plasma_energy_over_polarisations_eV": 4.18, "polarisation_of_plasmon_and_onset": "along b", "lowest_plasmon_eV": 8.42, "interband_onset_eV": null, "reflectance_percent": {"450 nm": 48, "550 nm": 64, "633 nm": 71, "650 nm": 72}, "permittivity_at_633_nm": {"ε1": -12, "ε2": 6.4}, "interband_ε2": {"0.5 eV": 70, "0.75 eV": 44, "1 eV": 28, "1.25 eV": 21, "1.5 eV": 15, "2 eV": 5.7, "3 eV": 4.8, "5 eV": 3.9}, "plasmonic_quality_−ε1/ε2_at_633_nm": 1.8, "colour_CIELAB": {"L*": 84, "a*": -1, "b*": 15, "C*": 15}, "sunlight_absorbed_by_an_opaque_piece_percent": 31, "daylight_through_a_10_nm_film_percent": 52, "width_of_hyperbolic_range_eV": 0.0, "absorption_of_a_small_sphere_in_water_um2_per_um3": {"400 to 700 nm": 35, "700 to 1350 nm": 5.9}, "mean_interband_ε2_from_800_to_2500_nm": 33}, "structure": {"cell": {"a": 4.17, "b": 6.135, "c": 8.668}, "sites": [["Ca", "4i", 0, 0, 0.2971], ["Cu", "2b", 0, 0.5, 0.5], ["Au", "4g", 0, 0.2626, 0]], "relaxed_in": "r²SCAN", "starting_structure": "a calculated one from the Alexandria database"}, "ground_state": {"method": "r²SCAN", "program": "dft", "energy_above_hull_meV_per_atom": 82, "magnetic_order": "none"}, "notes_on_the_results": {"notes": ["The free electrons' plasma energy is 5.20 eV (5.1 along a, 6.1 along b and 4.2 along c). The plasmon is given for light polarised along b, where the crystal conducts best. That polarisation's ε₁ first rises through zero at 4.81 eV, but with an ε₂ of 2.7 that is too damped to count as a plasmon. With such a loss a zero counts only if its width is under a fifth of its energy, and this one's width is 2.17 eV. The lowest zero that is sharp, or has little loss, is the plasmon at 8.42 eV.", "Up to 8 eV, the mean ε₂ of the transitions between bands has a local peak of 5.5 at 5.7 eV. For light polarised along b, the ε₂ of the transitions between bands is already over 1 at 0.3 eV, the lowest energy that is looked at, so no onset is given. A clear window, in which it stays under 1 just above the plasmon, is looked for only where the plasmon lies under 5 eV.", "At 633 nm, by axis, ε is −15 + 7.5i along a, −17 + 5.9i along b and −2.5 + 5.9i along c. Depending on the polarisation, it reflects 81% along a, 86% along b and 45% along c, a contrast of 41 points.", "Between 0.5 and 5 eV, a small sphere of it in water absorbs with its most prominent peak at 4.04 eV, where its cross-section for each volume is 89 μm² per μm³ and ε is −2.2 + 3.2i for the polarisation that absorbs most. The sphere's plasmon needs ε₁ near −3.5 and a small ε₂.", "From 2.71 eV to 4.80 eV, ε₁ is negative for one polarisation and positive for another, and that is the widest of several such stretches. But to count as hyperbolic it has to be larger in size than ε₂ in both, and no such range is 0.05 eV wide. Within that stretch it comes nearest at 4.15 eV, where ε is −1.4 + 2.5i along a, −1.9 + 2.9i along b and 2.0 + 3.1i along c."]}, "run_times": {"this_property": ["r²SCAN single point with independent-particle optics (5 atoms, 576 k-points, 288-point k-mesh for the optics, 82 bands, k·p interpolation between the k-points): 52 s on 4 vCPUs (AMD EPYC)."]}}